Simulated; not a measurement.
{"formula": "Mn3Pt", "space_group": "P-4m2", "property": "magnetic ground state among collinear orders", "method": {"name": "r²SCAN", "program": "dft", "known_error": "On metals of V to Ni other than oxides and halides in our tests, it told rightly whether a magnet has a net moment or is an antiferromagnet in 82 of 96, made strong magnets' net moments 14% too large on average, and gave moments to 13 of 22 that have no magnetic order."}, "notes": ["The moments are spins alone, and a site's is that within a sphere whose radius is about 0.4 of its atom's shortest bond.", "A label such as Mn2 counts that element's sites, in the structure's order.", "The values with spin–orbit coupling rest on a further run, with no atom moved and the spins started along c. All the others leave it out.", "r²SCAN can give a metal moments that are too large, or that the real one lacks, and can choose the wrong order.", "r²SCAN's large moments on Mn made several metals' volumes over 5% too large in our tests."], "caution": "Some of these results are doubtful; see the notes after them.", "values": {"magnetic_order": "antiferromagnetic", "kind_of_order_is_decided_in_this_method": true, "net_moment_μB_per_formula_unit": 0.0, "site_moments_μB": {"Mn2": [3.84, -3.84], "Mn1": [3.86, -3.86], "Pt": [0.1, -0.1]}, "with_spin_orbit": {"sizes_of_spin_moments_μB": {"Mn": 3.84}}, "without_it_on_the_same_k_points": {"sizes_of_spin_moments_μB": {"Mn": 3.85}}, "list_of_orders": [{"order": "the ground state's order (spins opposed in 2/3 of the Mn–Mn pairs at 2.78 Å and 1/3 at 3.93 Å)", "energy_meV_per_magnetic_atom": -203}, {"order": "spins opposed in 2/3 of the Mn–Mn pairs at 2.78 Å and none at 3.93 Å", "energy_meV_per_magnetic_atom": -170}, {"order": "spins opposed in 1/3 of the Mn–Mn pairs at 2.78 Å and 1/3 at 3.93 Å", "energy_meV_per_magnetic_atom": -165}, {"order": "spins opposed in half of the Mn–Mn pairs at 2.78 Å and all at 3.93 Å", "energy_meV_per_magnetic_atom": -63}, {"order": "parallel spins", "energy_meV_per_magnetic_atom": 0}]}, "structure": {"cell": {"a": 3.807, "c": 4.023}, "sites": [["Mn", "1a", 0, 0, 0], ["Mn", "2g", 0, 0.5, 0.4818], ["Pt", "1b", 0.5, 0.5, 0]], "relaxed_in": "r²SCAN", "starting_structure": "a measured one from the Crystallography Open Database"}, "measured": ["The measured magnetic order is antiferromagnetic, in a triangular pattern (quoted by Ibuka et al., arXiv:1707.00997, 2017).", "The measured ordered moment of its Mn atoms is 3 ± 0.3 μB, at 77 K, by neutron diffraction, on a powder (Krén et al., Physical Review, 1968).", "A real order can be non-collinear, or repeat over a longer distance than any of the few arrangements that are calculated.", "An ordered moment that is measured by neutrons includes the orbital part, and in an antiferromagnet is lowered by zero-point fluctuations of the spins, while a calculated one is the spin within a sphere."], "ground_state": {"method": "r²SCAN", "program": "dft", "energy_above_hull_meV_per_atom": 0}, "notes_on_the_results": {"notes": ["By their coarse meshes of k-points, the list's energies can be several meV off.", "The crystal's relaxation began in space group Pm-3m with 4 atoms in the primitive cell, and didn't keep that symmetry.", "Learned potentials relaxed some other structures of this formula and put them higher, and DFT didn't calculate them, so one may still be lower.", "Spins are opposed in all of the Mn2–Mn2 pairs at 2.70 Å and in all of the Mn1–Mn2 pairs at 2.72 Å.", "This is the lowest state found from five collinear starts. The list's distances and energies, per Mn, are from rougher runs with fewer k-points, on the structure relaxed from parallel spins. With the two compared states relaxed and with the full k-points, this state lies 234 meV per Mn below parallel spins."]}}